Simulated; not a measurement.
{"material": "Ag on AlGaSb₂(110)", "family": "semiconductors under one contact", "design": {"semiconductor": "AlGaSb2", "face": "(110)", "contact": "Ag"}, "name": "Ag on AlGaSb₂(110)", "semiconductor": "AlGaSb2", "semiconductor_face": "(110)", "contact": "Ag", "contact_structure": "fcc", "contact_space_group": "Fm-3m", "spin": "none, so any magnetic order is left out", "terminating_element": null, "segregated_element": null, "method": "Periodic cells of alternating semiconductor and contact, each with two interfaces and its own orientation of the contact, which takes the strain. The learned potential PET-MAD chose each cell's endings and arrangement. Our DFT code then relaxed all but the semiconductor's middle in r²SCAN (PAW, 480 eV). A barrier joins r²SCAN's Fermi level to the bulk's HSE06 band edges through the electrostatic potential in that middle, with spin–orbit coupling in the valence edge. It and the interface energy are means of the cell's two interfaces. The interface energy is against the bulk semiconductor and the strained contact, whose strain energy is the learned potential's, at the chemical potentials given, which are in the middle of any range that is left free, and against the pure element for any added atoms. That with no reservoir has each cell at the potentials that favour it least, of those that the two crystals allow with the difference between the two mixed elements held as given. A relaxation has settled once its forces are under 0.12 eV/Å and the next step promises under 0.03 eV, or once they are under 0.35 eV/Å and two steps have gained under 0.03 eV.", "check_against_measurements": {"summary": "The calculated electron barriers were compared with 84 published values, for cleanly laid metals and a few silicides on 16 semiconductors, and their difference between two semiconductors under one contact was 0.42 eV off (root mean square), or 0.38 eV without two partly finished cases. Diamond, SiC, GaN and ZnO were then set aside, as their barriers had been 0.6 to 1.2 eV off in separate checks of changing the contact, and on the other eleven it was 0.30 eV off, against 0.58 eV for predicting none, with barriers that were 0.16 eV too low on average, and nearly 0.4 eV on ZnS, ZnTe and CdTe. The difference between two contacts on one III–V crystal was worse than predicting none, and so was that between two nitrides or other such compounds on Si or Ge. On Ge, counting a later comparison, six of the seven contacts that were calculated under 0.35 eV measure 0.49 to 0.60. The ordered alloys, InAs, GaSb, AlSb, AlP, BP, BAs, BeTe, CdSe, the polar faces of CdS, compound contacts on any of these but Si and Ge, hole barriers, interface energies and the effect of changing the face are unchecked.", "properties": {"electron barrier": {"bar": "missed, with an error in a change of 0.42 eV, against a bar of 0.40 and 1.50 for predicting no change, once two partly finished cases are counted", "least_change_taken_as_resolved": "0.45 eV"}}, "failed": {"a barrier's change between two contacts on one III–V crystal": "an error in a change of 0.22 eV, against a bar of 0.40 and 0.17 for predicting no change", "a barrier's change between two nitrides or other such compounds on Si or Ge": "an error in a change of 0.36 eV, against a bar of 0.40 and 0.26 for predicting no change"}}, "notes": ["every interface is clean and at 0 K; the search lets the outer 3 to 4 Å of each crystal mix, which for a reactive metal can take up most or all of the contact, as that may be only 11 Å thick", "the search is short and can miss the lowest arrangement, and the barriers have no image lowering or band bending", "the k-mesh is shifted to leave out the zone's centre, so states at a band's very edge aren't sampled; a negative barrier means that the Fermi level lies in the band, and its size is rough", "VASP supplied the band edges' small steps from the k-mesh to the true extrema, and the spin–orbit shift", "the two mixed elements' chemical potentials differ as the energies of formation of AlSb and GaSb do, or as nearly as the contact allows", "AlGaSb₂ is an ordered crystal, which stands for the alloy with equal parts", "a parent compound's calculated gap is 0.2 to 0.4 eV too narrow, so this crystal's is probably narrower than the real alloy's"], "electron_barrier_eV": 0.53, "hole_barrier_eV": 0.32, "hse06_band_gap_eV": 0.85, "interface_energy_J_per_m2": 0.67, "interface_energy_with_no_reservoir_J_per_m2": 0.69, "values_are": "means over the cells", "cells_without_a_result": 0, "barrier_standard_error_eV": 0.07, "barrier_standard_error_is": "from the 0.14 eV by which such a contact's cells usually scatter", "chemical_potentials_against_the_elements_eV": {"Al": -0.3, "Ga": -0.23, "Sb": -0.23, "Ag": 0.0}, "cells": [{"contact_face": "(111)", "contact_strains_percent": [3.5, -3.1], "area_angstrom2": 80.4, "formula": "Ag66Al21Ga18Sb39", "electron_barrier_eV": 0.51, "hole_barrier_eV": 0.34, "interface_energy_J_per_m2": 0.61, "k_mesh": [4, 4, 1], "largest_force_eV_per_angstrom": 0.018, "relaxation_settled": true, "thickest_mixed_layer_angstrom": 0.0, "contact_atoms": 66, "contact_atoms_over_3.6_angstrom_from_the_semiconductors": 44, "structure_from_the_learned_potential": {"lattice_angstrom": [[4.358, 6.152, 0.0], [-8.716, 6.152, 0.0], [0.916, 2.778, 42.696]], "species": ["Ag", "Ag", "Ag", "Ag", "Ag", "Ag", "Ag", "Ag", "Ag", "Ag", "Ag", "Ag", "Ag", "Ag", "Ag", "Ag", "Ag", "Ag", "Ag", "Ag", "Ag", "Ag", "Al", "Al", "Al", "Sb", "Sb", "Sb", "Sb", "Sb", "Sb", "Ga", "Ga", "Ga", "Al", "Al", "Al", "Sb", "Sb", "Sb", "Sb", "Sb", "Sb", "Ga", "Ga", "Ga", "Sb", "Al", "Sb", "Al", "Sb", "Al", "Ga", "Sb", "Ga", "Sb", "Ga", "Sb", "Sb", "Al", "Sb", "Al", "Sb", "Al", "Ga", "Sb", "Ga", "Sb", "Ga", "Sb", "Sb", "Al", "Sb", "Al", "Sb", "Al", "Ga", "Sb", "Ga", "Sb", "Ga", "Sb", "Sb", "Sb", "Sb", "Al", "Al", "Al", "Ga", "Ga", "Ga", "Sb", "Sb", "Sb", "Sb", "Sb", "Sb", "Al", "Al", "Al", "Ag", "Ag", "Ag", "Ag", "Ag", "Ag", "Ag", "Ag", "Ag", "Ag", "Ag", "Ag", "Ag", "Ag", "Ag", "Ag", "Ag", "Ag", "Ag", "Ag", "Ag", "Ag", "Ag", "Ag", "Ag", "Ag", "Ag", "Ag", "Ag", "Ag", "Ag", "Ag", "Ag", "Ag", "Ag", "Ag", "Ag", "Ag", "Ag", "Ag", "Ag", "Ag", "Ag", "Ag"], "cartesian_positions_angstrom": [[2.614, 3.811, -18.936], [-3.722, 11.644, -18.9], [-0.188, 4.912, -18.897], [-5.318, 4.356, -18.883], [0.197, 2.09, -18.883], [-2.566, 3.259, -18.89], [-3.365, 8.836, -18.876], [-2.945, 6.058, -18.846], [2.162, 6.589, -18.859], [-0.563, 7.701, -18.831], [-5.738, 7.148, -18.818], [0.968, 3.609, -16.644], [-2.612, 10.412, -16.575], [3.332, 5.401, -16.578], [-4.59, 5.929, -16.488], [-1.497, 1.98, -16.506], [-1.853, 4.803, -16.502], [-5.019, 8.688, -16.478], [-4.194, 3.042, -16.476], [-2.235, 7.616, -16.429], [0.524, 6.419, -16.36], [-7.369, 7.043, -16.263], [-6.548, 9.152, -14.293], [-2.128, 9.126, -14.234], [-2.228, 3.075, -14.24], [-4.316, 10.756, -14.132], [-0.015, 4.676, -14.135], [-4.389, 4.668, -14.048], [2.197, 7.7, -12.038], [-6.548, 7.71, -12.029], [-2.165, 7.675, -11.998], [4.368, 6.169, -11.962], [0.028, 6.18, -11.934], [-4.37, 6.208, -11.891], [-2.171, 3.081, -9.838], [2.18, 3.084, -9.829], [-2.177, 9.24, -9.824], [-4.356, 10.771, -9.8], [0.007, 4.618, -9.786], [-4.354, 4.615, -9.773], [-2.176, 7.7, -7.638], [-6.535, 7.698, -7.642], [2.183, 7.702, -7.643], [-4.358, 12.314, -7.622], [0.003, 6.166, -7.616], [-4.356, 6.168, -7.609], [-4.358, 4.62, -5.448], [-2.179, 9.228, -5.448], [-4.358, 10.772, -5.448], [2.179, 3.076, -5.448], [0.0, 4.62, -5.448], [-2.179, 3.076, -5.448], [-4.358, 6.152, -3.269], [-2.179, 7.684, -3.269], [4.358, 6.152, -3.269], [-6.537, 7.684, -3.269], [0.0, 6.152, -3.269], [2.179, 7.684, -3.269], [-4.358, 4.62, -1.09], [-2.179, 9.228, -1.09], [-4.358, 10.772, -1.09], [2.179, 3.076, -1.09], [0.0, 4.62, -1.09], [-2.179, 3.076, -1.09], [-4.358, 6.152, 1.09], [-2.179, 7.684, 1.09], [4.358, 6.152, 1.09], [-6.537, 7.684, 1.09], [0.0, 6.152, 1.09], [2.179, 7.684, 1.09], [-4.358, 4.62, 3.269], [-2.179, 9.228, 3.269], [-4.358, 10.772, 3.269], [2.179, 3.076, 3.269], [0.0, 4.62, 3.269], [-2.179, 3.076, 3.269], [-4.358, 6.152, 5.448], [-2.179, 7.684, 5.448], [4.358, 6.152, 5.448], [-6.537, 7.684, 5.448], [0.0, 6.152, 5.448], [2.179, 7.684, 5.448], [-0.002, 4.597, 7.604], [-4.357, 10.753, 7.615], [-4.368, 4.6, 7.618], [-2.185, 3.07, 7.63], [-2.188, 9.214, 7.637], [-6.535, 9.211, 7.643], [-0.017, 6.202, 9.714], [-8.699, 6.166, 9.763], [-4.37, 6.148, 9.781], [2.188, 7.668, 9.813], [-2.209, 7.686, 9.84], [-6.532, 7.691, 9.854], [-0.039, 4.67, 11.875], [-4.339, 4.558, 11.931], [-4.366, 10.801, 11.962], [-2.133, 2.975, 12.041], [2.116, 3.063, 12.067], [-2.193, 9.099, 12.12], [-8.082, 6.521, 14.124], [-2.896, 7.163, 14.136], [-2.151, 1.555, 14.268], [-0.564, 8.779, 14.306], [-0.142, 6.016, 14.291], [2.589, 4.901, 14.314], [0.25, 3.122, 14.322], [-2.532, 4.36, 14.353], [-5.754, 8.227, 14.342], [-5.27, 5.502, 14.366], [-3.298, 9.883, 14.472], [3.347, 6.436, 16.64], [-1.813, 5.888, 16.659], [0.569, 7.539, 16.665], [-4.55, 7.01, 16.674], [-6.944, 5.336, 16.696], [0.972, 4.751, 16.684], [1.334, 1.938, 16.688], [-1.414, 3.088, 16.692], [-4.184, 4.192, 16.728], [-2.188, 8.67, 16.734], [-5.0, 9.79, 16.74], [-3.86, 8.537, 19.082], [-4.262, 11.337, 19.065], [1.688, 6.289, 19.046], [-1.083, 7.414, 19.063], [-6.227, 6.86, 19.059], [-0.309, 1.82, 19.049], [-3.075, 2.935, 19.068], [-1.491, 10.218, 19.101], [2.061, 3.492, 19.083], [-0.7, 4.622, 19.062], [-3.462, 5.742, 19.069], [-3.159, 10.078, 21.469], [-7.891, 6.722, 21.414], [-1.968, 1.681, 21.42], [-0.378, 8.958, 21.46], [-5.516, 8.398, 21.447], [0.396, 3.355, 21.447], [-2.362, 4.48, 21.455], [-5.124, 5.596, 21.461], [2.792, 5.029, 21.452], [0.02, 6.153, 21.429], [-2.747, 7.285, 21.442]]}, "structure_relaxed_in_r2scan": {"lattice_angstrom": [[4.358, 6.152, 0.0], [-8.716, 6.152, 0.0], [0.939, 2.832, 42.668]], "species": ["Ag", "Ag", "Ag", "Ag", "Ag", "Ag", "Ag", "Ag", "Ag", "Ag", "Ag", "Ag", "Ag", "Ag", "Ag", "Ag", "Ag", "Ag", "Ag", "Ag", "Ag", "Ag", "Al", "Al", "Al", "Sb", "Sb", "Sb", "Sb", "Sb", "Sb", "Ga", "Ga", "Ga", "Al", "Al", "Al", "Sb", "Sb", "Sb", "Sb", "Sb", "Sb", "Ga", "Ga", "Ga", "Sb", "Al", "Sb", "Al", "Sb", "Al", "Ga", "Sb", "Ga", "Sb", "Ga", "Sb", "Sb", "Al", "Sb", "Al", "Sb", "Al", "Ga", "Sb", "Ga", "Sb", "Ga", "Sb", "Sb", "Al", "Sb", "Al", "Sb", "Al", "Ga", "Sb", "Ga", "Sb", "Ga", "Sb", "Sb", "Sb", "Sb", "Al", "Al", "Al", "Ga", "Ga", "Ga", "Sb", "Sb", "Sb", "Sb", "Sb", "Sb", "Al", "Al", "Al", "Ag", "Ag", "Ag", "Ag", "Ag", "Ag", "Ag", "Ag", "Ag", "Ag", "Ag", "Ag", "Ag", "Ag", "Ag", "Ag", "Ag", "Ag", "Ag", "Ag", "Ag", "Ag", "Ag", "Ag", "Ag", "Ag", "Ag", "Ag", "Ag", "Ag", "Ag", "Ag", "Ag", "Ag", "Ag", "Ag", "Ag", "Ag", "Ag", "Ag", "Ag", "Ag", "Ag", "Ag"], "cartesian_positions_angstrom": [[2.622, 3.806, -18.926], [-3.712, 11.641, -18.878], [-0.182, 4.912, -18.877], [-5.309, 4.355, -18.87], [0.192, 2.088, -18.884], [-2.569, 3.253, -18.877], [-3.37, 8.83, -18.871], [-2.942, 6.048, -18.829], [2.167, 6.58, -18.846], [-0.565, 7.698, -18.833], [-5.734, 7.139, -18.819], [0.984, 3.618, -16.646], [-2.603, 10.416, -16.575], [3.358, 5.417, -16.575], [-4.582, 5.926, -16.479], [-1.504, 1.984, -16.505], [-1.846, 4.806, -16.5], [-5.014, 8.684, -16.484], [-4.195, 3.035, -16.459], [-2.24, 7.616, -16.424], [0.529, 6.416, -16.36], [-7.356, 7.056, -16.272], [-6.566, 9.101, -14.298], [-2.121, 9.14, -14.237], [-2.23, 3.08, -14.239], [-4.342, 10.73, -14.119], [-0.011, 4.658, -14.117], [-4.386, 4.676, -14.018], [2.191, 7.702, -12.034], [-6.562, 7.705, -12.008], [-2.167, 7.685, -11.998], [4.356, 6.169, -11.958], [0.023, 6.195, -11.937], [-4.37, 6.234, -11.873], [-2.17, 3.083, -9.838], [2.174, 3.088, -9.818], [-2.178, 9.243, -9.823], [-4.361, 10.779, -9.8], [0.004, 4.635, -9.794], [-4.352, 4.627, -9.777], [-2.176, 7.696, -7.637], [-6.536, 7.69, -7.636], [2.183, 7.697, -7.642], [-4.359, 12.307, -7.621], [0.002, 6.16, -7.618], [-4.354, 6.161, -7.61], [-4.358, 4.62, -5.448], [-2.179, 9.228, -5.448], [-4.358, 10.772, -5.448], [2.179, 3.076, -5.448], [0.0, 4.62, -5.448], [-2.179, 3.076, -5.448], [-4.358, 6.152, -3.269], [-2.179, 7.684, -3.269], [4.358, 6.152, -3.269], [-6.537, 7.684, -3.269], [0.0, 6.152, -3.269], [2.179, 7.684, -3.269], [-4.358, 4.62, -1.09], [-2.179, 9.228, -1.09], [-4.358, 10.772, -1.09], [2.179, 3.076, -1.09], [0.0, 4.62, -1.09], [-2.179, 3.076, -1.09], [-4.358, 6.152, 1.09], [-2.179, 7.684, 1.09], [4.358, 6.152, 1.09], [-6.537, 7.684, 1.09], [0.0, 6.152, 1.09], [2.179, 7.684, 1.09], [-4.358, 4.62, 3.269], [-2.179, 9.228, 3.269], [-4.358, 10.772, 3.269], [2.179, 3.076, 3.269], [0.0, 4.62, 3.269], [-2.179, 3.076, 3.269], [-4.358, 6.152, 5.448], [-2.179, 7.684, 5.448], [4.358, 6.152, 5.448], [-6.537, 7.684, 5.448], [0.0, 6.152, 5.448], [2.179, 7.684, 5.448], [0.001, 4.613, 7.608], [-4.36, 10.772, 7.616], [-4.37, 4.612, 7.618], [-2.184, 3.079, 7.636], [-2.193, 9.222, 7.639], [-6.534, 9.218, 7.65], [-0.013, 6.225, 9.704], [-8.702, 6.179, 9.76], [-4.375, 6.156, 9.774], [2.19, 7.676, 9.812], [-2.216, 7.686, 9.833], [-6.535, 7.697, 9.855], [-0.036, 4.67, 11.848], [-4.359, 4.533, 11.909], [-4.363, 10.798, 11.942], [-2.131, 2.983, 12.044], [2.119, 3.057, 12.08], [-2.209, 9.067, 12.132], [-8.081, 6.497, 14.134], [-2.894, 7.141, 14.127], [-2.153, 1.534, 14.26], [-0.58, 8.756, 14.328], [-0.129, 5.997, 14.285], [2.592, 4.88, 14.318], [0.239, 3.097, 14.31], [-2.538, 4.339, 14.37], [-5.773, 8.205, 14.36], [-5.259, 5.49, 14.361], [-3.31, 9.858, 14.476], [3.339, 6.42, 16.638], [-1.814, 5.869, 16.661], [0.566, 7.529, 16.67], [-4.556, 6.998, 16.675], [-6.944, 5.321, 16.69], [0.964, 4.738, 16.672], [1.318, 1.926, 16.692], [-1.414, 3.068, 16.691], [-4.202, 4.182, 16.715], [-2.2, 8.652, 16.734], [-5.008, 9.781, 16.739], [-3.861, 8.538, 19.067], [-4.256, 11.337, 19.064], [1.685, 6.288, 19.048], [-1.092, 7.413, 19.056], [-6.231, 6.859, 19.052], [-0.317, 1.816, 19.038], [-3.074, 2.938, 19.057], [-1.489, 10.218, 19.093], [2.067, 3.495, 19.072], [-0.693, 4.623, 19.056], [-3.463, 5.74, 19.069], [-3.142, 10.09, 21.463], [-7.882, 6.743, 21.404], [-1.959, 1.696, 21.408], [-0.37, 8.978, 21.448], [-5.511, 8.418, 21.431], [0.411, 3.371, 21.437], [-2.342, 4.494, 21.445], [-5.124, 5.622, 21.448], [2.802, 5.049, 21.438], [0.026, 6.178, 21.422], [-2.739, 7.302, 21.432]]}}, {"contact_face": "(111)", "contact_strains_percent": [0.1, -2.1], "area_angstrom2": 107.2, "formula": "Ag90Al28Ga24Sb52", "electron_barrier_eV": 0.47, "hole_barrier_eV": 0.38, "interface_energy_J_per_m2": 0.65, "k_mesh": [4, 2, 1], "largest_force_eV_per_angstrom": 0.045, "relaxation_settled": true, "thickest_mixed_layer_angstrom": 0.0, "contact_atoms": 90, "contact_atoms_over_3.6_angstrom_from_the_semiconductors": 60, "structure_from_the_learned_potential": {"lattice_angstrom": [[-8.716, 0.0, 0.0], [-4.358, -12.304, 0.0], [1.902, 4.64, 42.891]], "species": ["Ag", "Ag", "Ag", "Ag", "Ag", "Ag", "Ag", "Ag", "Ag", "Ag", "Ag", "Ag", "Ag", "Ag", "Ag", "Ag", "Ag", "Ag", "Ag", "Ag", "Ag", "Ag", "Ag", "Ag", "Ag", "Ag", "Ag", "Ag", "Ag", "Ag", "Al", "Al", "Al", "Al", "Sb", "Sb", "Sb", "Sb", "Sb", "Ga", "Sb", "Sb", "Ga", "Ga", "Sb", "Ga", "Al", "Sb", "Al", "Sb", "Al", "Sb", "Al", "Sb", "Sb", "Sb", "Ga", "Sb", "Ga", "Sb", "Ga", "Ga", "Sb", "Al", "Sb", "Al", "Sb", "Al", "Sb", "Al", "Ga", "Sb", "Ga", "Sb", "Ga", "Sb", "Ga", "Sb", "Sb", "Al", "Sb", "Al", "Sb", "Al", "Sb", "Al", "Ga", "Sb", "Ga", "Sb", "Ga", "Sb", "Ga", "Sb", "Sb", "Al", "Sb", "Al", "Sb", "Al", "Sb", "Al", "Ga", "Sb", "Ga", "Sb", "Ga", "Sb", "Ga", "Sb", "Sb", "Al", "Sb", "Sb", "Al", "Sb", "Al", "Al", "Ga", "Ga", "Ga", "Sb", "Sb", "Sb", "Ga", "Sb", "Sb", "Sb", "Sb", "Sb", "Al", "Al", "Al", "Al", "Ag", "Ag", "Ag", "Ag", "Ag", "Ag", "Ag", "Ag", "Ag", "Ag", "Ag", "Ag", "Ag", "Ag", "Ag", "Ag", "Ag", "Ag", "Ag", "Ag", "Ag", "Ag", "Ag", "Ag", "Ag", "Ag", "Ag", "Ag", "Ag", "Ag", "Ag", "Ag", "Ag", "Ag", "Ag", "Ag", "Ag", "Ag", "Ag", "Ag", "Ag", "Ag", "Ag", "Ag", "Ag", "Ag", "Ag", "Ag", "Ag", "Ag", "Ag", "Ag", "Ag", "Ag", "Ag", "Ag", "Ag", "Ag", "Ag", "Ag"], "cartesian_positions_angstrom": [[-6.047, -7.232, -19.006], [-8.94, -2.335, -18.979], [-3.119, -7.235, -18.988], [-8.946, -7.242, -18.993], [-4.576, -9.725, -18.959], [-3.138, -2.328, -18.939], [-7.504, -9.72, -18.961], [-6.022, -2.322, -18.926], [-6.044, -12.176, -18.925], [-10.382, -9.708, -18.937], [-11.828, -12.169, -18.911], [-8.942, -12.157, -18.907], [-10.394, -4.836, -18.872], [-7.496, -4.823, -18.867], [-4.576, -4.818, -18.814], [-4.606, -7.959, -16.726], [-7.463, -8.013, -16.685], [-1.664, -3.171, -16.645], [-7.499, -3.133, -16.62], [-10.428, -7.983, -16.626], [-0.222, -0.584, -16.597], [-6.053, -10.47, -16.542], [-3.122, -0.613, -16.52], [-4.572, -3.147, -16.499], [-11.826, -10.454, -16.487], [-6.034, -0.616, -16.454], [-8.963, -10.461, -16.378], [-8.941, -5.598, -16.318], [-6.049, -5.512, -16.206], [-3.128, -5.523, -15.971], [-6.45, -9.099, -14.324], [-10.871, -9.275, -14.26], [-6.419, -3.238, -14.255], [-2.394, -3.254, -14.188], [-8.767, -1.798, -14.162], [-8.723, -7.567, -14.158], [-4.395, -1.421, -14.092], [-4.235, -7.533, -14.022], [-6.492, -10.721, -12.131], [-8.726, -0.043, -12.086], [-10.917, -10.779, -12.047], [-6.509, -4.617, -11.973], [-8.719, -6.091, -11.932], [-8.691, -12.201, -11.921], [-2.202, -4.606, -11.912], [-4.348, -6.121, -11.792], [-6.534, -9.264, -9.866], [-8.708, -1.494, -9.827], [-10.897, -9.25, -9.838], [-8.71, -7.714, -9.82], [-6.533, -3.032, -9.82], [-4.342, -1.501, -9.792], [-2.161, -3.028, -9.774], [-4.363, -7.733, -9.722], [-6.537, -10.757, -7.648], [-6.54, -4.596, -7.648], [-8.708, -6.163, -7.635], [-10.888, -10.758, -7.635], [-8.713, 0.014, -7.624], [-2.168, -4.612, -7.629], [-4.355, 0.014, -7.607], [-4.361, -6.132, -7.598], [-8.716, -7.684, -5.448], [-10.896, -9.228, -5.448], [-4.358, -7.684, -5.448], [-6.537, -9.228, -5.448], [-4.358, -1.532, -5.448], [-6.537, -3.076, -5.448], [-8.716, -1.532, -5.448], [-2.179, -3.076, -5.448], [-8.716, -6.152, -3.269], [-10.896, -10.772, -3.269], [-4.358, -6.152, -3.269], [-6.537, -10.772, -3.269], [-4.358, 0.0, -3.269], [-6.537, -4.62, -3.269], [0.0, 0.0, -3.269], [-2.179, -4.62, -3.269], [-8.716, -7.684, -1.09], [-10.896, -9.228, -1.09], [-4.358, -7.684, -1.09], [-6.537, -9.228, -1.09], [-4.358, -1.532, -1.09], [-6.537, -3.076, -1.09], [-8.716, -1.532, -1.09], [-2.179, -3.076, -1.09], [-8.716, -6.152, 1.09], [-10.896, -10.772, 1.09], [-4.358, -6.152, 1.09], [-6.537, -10.772, 1.09], [-4.358, 0.0, 1.09], [-6.537, -4.62, 1.09], [0.0, 0.0, 1.09], [-2.179, -4.62, 1.09], [-8.716, -7.684, 3.269], [-10.896, -9.228, 3.269], [-4.358, -7.684, 3.269], [-6.537, -9.228, 3.269], [-4.358, -1.532, 3.269], [-6.537, -3.076, 3.269], [-8.716, -1.532, 3.269], [-2.179, -3.076, 3.269], [-8.716, -6.152, 5.448], [-10.896, -10.772, 5.448], [-4.358, -6.152, 5.448], [-6.537, -10.772, 5.448], [-4.358, 0.0, 5.448], [-6.537, -4.62, 5.448], [0.0, 0.0, 5.448], [-2.179, -4.62, 5.448], [-8.711, -1.607, 7.556], [-6.556, -9.197, 7.601], [-4.368, -7.676, 7.623], [-4.363, -1.574, 7.625], [-10.896, -9.209, 7.623], [-8.725, -7.666, 7.643], [-2.184, -3.118, 7.652], [-6.535, -3.136, 7.673], [-4.364, -12.275, 9.604], [-8.714, -12.27, 9.746], [-4.38, -6.077, 9.757], [-6.518, -10.776, 9.745], [-10.915, -10.784, 9.787], [-2.155, -4.647, 9.864], [-8.71, -6.224, 9.903], [-6.583, -4.599, 9.94], [-8.817, -1.378, 11.83], [-4.326, -7.622, 11.916], [-4.351, -1.45, 11.973], [-8.683, -7.97, 11.987], [-6.349, -9.428, 12.03], [-2.174, -3.125, 12.062], [-11.017, -9.434, 12.089], [-6.632, -2.974, 12.119], [-5.593, -11.746, 13.87], [-11.394, -11.727, 14.041], [-8.501, -11.796, 14.156], [-4.122, -4.38, 14.195], [-2.682, -6.835, 14.263], [-9.97, -4.361, 14.282], [-4.148, -9.366, 14.334], [-7.03, -4.372, 14.329], [-5.6, -6.828, 14.336], [-2.665, -1.915, 14.428], [-8.501, -6.781, 14.427], [-9.944, -9.352, 14.463], [-5.621, -1.934, 14.48], [-7.048, -9.388, 14.496], [-8.474, -1.904, 14.514], [-2.67, -0.199, 16.671], [-2.688, -5.165, 16.692], [-5.598, -0.203, 16.702], [-5.577, -5.156, 16.706], [-8.496, -0.193, 16.709], [-4.13, -7.625, 16.737], [-8.5, -5.139, 16.734], [-11.416, -10.085, 16.77], [-5.569, -10.086, 16.777], [-9.96, -7.609, 16.764], [-7.034, -7.606, 16.762], [-8.504, -10.089, 16.808], [-4.13, -2.702, 16.79], [-1.236, -2.689, 16.798], [-7.04, -2.688, 16.823], [-5.584, -3.49, 19.154], [-8.497, -3.485, 19.161], [-7.04, -5.94, 19.139], [-2.683, -3.489, 19.153], [-9.95, -5.942, 19.142], [-8.492, -8.399, 19.165], [-4.133, -5.946, 19.127], [-11.399, -8.406, 19.16], [-9.949, -10.872, 19.174], [-5.59, -8.403, 19.159], [-4.137, -10.872, 19.169], [-7.041, -1.007, 19.147], [-7.038, -10.873, 19.171], [-1.234, -1.006, 19.14], [-4.131, -1.005, 19.131], [-7.041, -4.283, 21.533], [-9.945, -4.284, 21.539], [-8.492, -6.739, 21.565], [-4.133, -4.288, 21.534], [-2.682, -6.747, 21.559], [-9.94, -9.201, 21.557], [-5.586, -6.744, 21.553], [-4.138, -9.203, 21.547], [-11.399, -11.672, 21.574], [-7.041, -9.201, 21.564], [-5.59, -11.67, 21.6], [-8.496, -1.807, 21.532], [-8.49, -11.67, 21.603], [-2.681, -1.806, 21.543], [-5.586, -1.807, 21.528]]}, "structure_relaxed_in_r2scan": {"lattice_angstrom": [[-8.716, 0.0, 0.0], [-4.358, -12.304, 0.0], [1.94, 4.72, 42.873]], "species": ["Ag", "Ag", "Ag", "Ag", "Ag", "Ag", "Ag", "Ag", "Ag", "Ag", "Ag", "Ag", "Ag", "Ag", "Ag", "Ag", "Ag", "Ag", "Ag", "Ag", "Ag", "Ag", "Ag", "Ag", "Ag", "Ag", "Ag", "Ag", "Ag", "Ag", "Al", "Al", "Al", "Al", "Sb", "Sb", "Sb", "Sb", "Sb", "Ga", "Sb", "Sb", "Ga", "Ga", "Sb", "Ga", "Al", "Sb", "Al", "Sb", "Al", "Sb", "Al", "Sb", "Sb", "Sb", "Ga", "Sb", "Ga", "Sb", "Ga", "Ga", "Sb", "Al", "Sb", "Al", "Sb", "Al", "Sb", "Al", "Ga", "Sb", "Ga", "Sb", "Ga", "Sb", "Ga", "Sb", "Sb", "Al", "Sb", "Al", "Sb", "Al", "Sb", "Al", "Ga", "Sb", "Ga", "Sb", "Ga", "Sb", "Ga", "Sb", "Sb", "Al", "Sb", "Al", "Sb", "Al", "Sb", "Al", "Ga", "Sb", "Ga", "Sb", "Ga", "Sb", "Ga", "Sb", "Sb", "Al", "Sb", "Sb", "Al", "Sb", "Al", "Al", "Ga", "Ga", "Ga", "Sb", "Sb", "Sb", "Ga", "Sb", "Sb", "Sb", "Sb", "Sb", "Al", "Al", "Al", "Al", "Ag", "Ag", "Ag", "Ag", "Ag", "Ag", "Ag", "Ag", "Ag", "Ag", "Ag", "Ag", "Ag", "Ag", "Ag", "Ag", "Ag", "Ag", "Ag", "Ag", "Ag", "Ag", "Ag", "Ag", "Ag", "Ag", "Ag", "Ag", "Ag", "Ag", "Ag", "Ag", "Ag", "Ag", "Ag", "Ag", "Ag", "Ag", "Ag", "Ag", "Ag", "Ag", "Ag", "Ag", "Ag", "Ag", "Ag", "Ag", "Ag", "Ag", "Ag", "Ag", "Ag", "Ag", "Ag", "Ag", "Ag", "Ag", "Ag", "Ag"], "cartesian_positions_angstrom": [[-6.052, -7.252, -19.019], [-8.947, -2.356, -18.97], [-3.128, -7.259, -19.008], [-8.95, -7.263, -18.981], [-4.586, -9.747, -18.954], [-3.154, -2.34, -18.936], [-7.516, -9.743, -18.952], [-6.024, -2.334, -18.919], [-6.054, -12.201, -18.927], [-10.391, -9.731, -18.928], [-11.836, -12.192, -18.912], [-8.953, -12.18, -18.903], [-10.405, -4.865, -18.862], [-7.501, -4.844, -18.858], [-4.587, -4.845, -18.815], [-4.595, -7.927, -16.736], [-7.446, -7.997, -16.686], [-1.679, -3.17, -16.666], [-7.502, -3.124, -16.625], [-10.438, -7.969, -16.658], [-0.225, -0.58, -16.595], [-6.058, -10.466, -16.541], [-3.131, -0.61, -16.521], [-4.573, -3.144, -16.509], [-11.821, -10.451, -16.486], [-6.029, -0.613, -16.468], [-8.97, -10.446, -16.405], [-8.945, -5.595, -16.343], [-6.052, -5.495, -16.215], [-3.12, -5.506, -15.946], [-6.455, -9.1, -14.327], [-10.852, -9.261, -14.277], [-6.427, -3.242, -14.258], [-2.378, -3.265, -14.207], [-8.763, -1.773, -14.138], [-8.718, -7.551, -14.142], [-4.392, -1.45, -14.077], [-4.234, -7.542, -14.025], [-6.497, -10.714, -12.132], [-8.721, -0.024, -12.074], [-10.911, -10.764, -12.055], [-6.508, -4.611, -11.97], [-8.714, -6.081, -11.912], [-8.694, -12.197, -11.92], [-2.199, -4.604, -11.917], [-4.351, -6.118, -11.795], [-6.532, -9.26, -9.861], [-8.708, -1.482, -9.825], [-10.893, -9.245, -9.837], [-8.709, -7.704, -9.812], [-6.53, -3.025, -9.82], [-4.342, -1.49, -9.792], [-2.16, -3.025, -9.782], [-4.36, -7.726, -9.726], [-6.537, -10.767, -7.642], [-6.539, -4.603, -7.646], [-8.708, -6.158, -7.633], [-10.89, -10.767, -7.634], [-8.712, 0.013, -7.624], [-2.169, -4.616, -7.63], [-4.354, 0.014, -7.608], [-4.359, -6.134, -7.603], [-8.716, -7.684, -5.448], [-10.896, -9.228, -5.448], [-4.358, -7.684, -5.448], [-6.537, -9.228, -5.448], [-4.358, -1.532, -5.448], [-6.537, -3.076, -5.448], [-8.716, -1.532, -5.448], [-2.179, -3.076, -5.448], [-8.716, -6.152, -3.269], [-10.896, -10.772, -3.269], [-4.358, -6.152, -3.269], [-6.537, -10.772, -3.269], [-4.358, 0.0, -3.269], [-6.537, -4.62, -3.269], [0.0, 0.0, -3.269], [-2.179, -4.62, -3.269], [-8.716, -7.684, -1.09], [-10.896, -9.228, -1.09], [-4.358, -7.684, -1.09], [-6.537, -9.228, -1.09], [-4.358, -1.532, -1.09], [-6.537, -3.076, -1.09], [-8.716, -1.532, -1.09], [-2.179, -3.076, -1.09], [-8.716, -6.152, 1.09], [-10.896, -10.772, 1.09], [-4.358, -6.152, 1.09], [-6.537, -10.772, 1.09], [-4.358, 0.0, 1.09], [-6.537, -4.62, 1.09], [0.0, 0.0, 1.09], [-2.179, -4.62, 1.09], [-8.716, -7.684, 3.269], [-10.896, -9.228, 3.269], [-4.358, -7.684, 3.269], [-6.537, -9.228, 3.269], [-4.358, -1.532, 3.269], [-6.537, -3.076, 3.269], [-8.716, -1.532, 3.269], [-2.179, -3.076, 3.269], [-8.716, -6.152, 5.448], [-10.896, -10.772, 5.448], [-4.358, -6.152, 5.448], [-6.537, -10.772, 5.448], [-4.358, 0.0, 5.448], [-6.537, -4.62, 5.448], [0.0, 0.0, 5.448], [-2.179, -4.62, 5.448], [-8.712, -1.598, 7.562], [-6.554, -9.192, 7.605], [-4.37, -7.665, 7.622], [-4.364, -1.566, 7.624], [-10.899, -9.204, 7.63], [-8.726, -7.657, 7.642], [-2.182, -3.114, 7.656], [-6.536, -3.13, 7.676], [-4.37, -12.274, 9.611], [-8.722, -12.258, 9.731], [-4.385, -6.089, 9.767], [-6.528, -10.774, 9.738], [-10.923, -10.781, 9.789], [-2.164, -4.658, 9.863], [-8.717, -6.226, 9.906], [-6.586, -4.607, 9.941], [-8.838, -1.412, 11.826], [-4.332, -7.67, 11.92], [-4.353, -1.461, 11.941], [-8.677, -7.989, 11.986], [-6.347, -9.487, 12.061], [-2.203, -3.154, 12.071], [-11.019, -9.464, 12.112], [-6.635, -2.989, 12.12], [-5.6, -11.749, 13.807], [-11.393, -11.732, 14.052], [-8.504, -11.818, 14.139], [-4.116, -4.378, 14.21], [-2.696, -6.845, 14.289], [-9.981, -4.376, 14.276], [-4.152, -9.39, 14.379], [-7.032, -4.384, 14.325], [-5.6, -6.827, 14.344], [-2.654, -1.916, 14.441], [-8.507, -6.794, 14.431], [-9.944, -9.368, 14.488], [-5.634, -1.94, 14.474], [-7.04, -9.423, 14.528], [-8.483, -1.893, 14.522], [-2.674, -0.188, 16.661], [-2.692, -5.161, 16.693], [-5.602, -0.194, 16.68], [-5.578, -5.151, 16.708], [-8.5, -0.183, 16.699], [-4.134, -7.622, 16.718], [-8.505, -5.133, 16.733], [-11.418, -10.078, 16.784], [-5.574, -10.078, 16.812], [-9.969, -7.602, 16.76], [-7.035, -7.6, 16.764], [-8.501, -10.085, 16.83], [-4.13, -2.69, 16.789], [-1.243, -2.679, 16.801], [-7.041, -2.677, 16.818], [-5.586, -3.475, 19.149], [-8.492, -3.468, 19.151], [-7.033, -5.923, 19.142], [-2.677, -3.484, 19.15], [-9.948, -5.93, 19.143], [-8.492, -8.382, 19.159], [-4.13, -5.941, 19.123], [-11.396, -8.396, 19.155], [-9.949, -10.868, 19.171], [-5.584, -8.387, 19.155], [-4.13, -10.87, 19.171], [-7.036, -0.992, 19.139], [-7.034, -10.866, 19.188], [-1.232, -0.99, 19.134], [-4.128, -0.993, 19.122], [-7.03, -4.251, 21.532], [-9.93, -4.262, 21.533], [-8.48, -6.713, 21.554], [-4.124, -4.268, 21.521], [-2.668, -6.731, 21.549], [-9.925, -9.181, 21.542], [-5.572, -6.72, 21.545], [-4.124, -9.189, 21.534], [-11.386, -11.646, 21.583], [-7.028, -9.175, 21.543], [-5.576, -11.643, 21.61], [-8.479, -1.781, 21.517], [-8.483, -11.641, 21.602], [-2.666, -1.781, 21.513], [-5.573, -1.782, 21.511]]}}, {"contact_face": "(111)", "contact_strains_percent": [3.3, -3.0], "area_angstrom2": 80.4, "formula": "Ag66Al21Ga18Sb39", "electron_barrier_eV": 0.49, "hole_barrier_eV": 0.36, "interface_energy_J_per_m2": 0.66, "k_mesh": [4, 4, 1], "largest_force_eV_per_angstrom": 0.021, "relaxation_settled": true, "thickest_mixed_layer_angstrom": 0.0, "contact_atoms": 66, "contact_atoms_over_3.6_angstrom_from_the_semiconductors": 44, "structure_from_the_learned_potential": {"lattice_angstrom": [[4.358, 6.152, 0.0], [-8.716, 6.152, 0.0], [-1.984, 4.305, 42.781]], "species": ["Ag", "Ag", "Ag", "Ag", "Ag", "Ag", "Ag", "Ag", "Ag", "Ag", "Ag", "Ag", "Ag", "Ag", "Ag", "Ag", "Ag", "Ag", "Ag", "Ag", "Ag", "Ag", "Al", "Al", "Sb", "Al", "Sb", "Sb", "Sb", "Sb", "Sb", "Ga", "Ga", "Ga", "Al", "Al", "Sb", "Al", "Sb", "Sb", "Sb", "Sb", "Ga", "Sb", "Ga", "Ga", "Sb", "Al", "Sb", "Al", "Sb", "Al", "Ga", "Sb", "Ga", "Sb", "Ga", "Sb", "Sb", "Al", "Sb", "Al", "Sb", "Al", "Ga", "Sb", "Ga", "Sb", "Ga", "Sb", "Sb", "Al", "Sb", "Al", "Sb", "Al", "Ga", "Sb", "Ga", "Sb", "Ga", "Sb", "Sb", "Sb", "Sb", "Al", "Al", "Al", "Ga", "Ga", "Ga", "Sb", "Sb", "Sb", "Sb", "Sb", "Sb", "Al", "Al", "Al", "Ag", "Ag", "Ag", "Ag", "Ag", "Ag", "Ag", "Ag", "Ag", "Ag", "Ag", "Ag", "Ag", "Ag", "Ag", "Ag", "Ag", "Ag", "Ag", "Ag", "Ag", "Ag", "Ag", "Ag", "Ag", "Ag", "Ag", "Ag", "Ag", "Ag", "Ag", "Ag", "Ag", "Ag", "Ag", "Ag", "Ag", "Ag", "Ag", "Ag", "Ag", "Ag", "Ag", "Ag"], "cartesian_positions_angstrom": [[-3.927, 3.177, -18.956], [-2.361, 8.77, -18.953], [1.621, 4.284, -18.938], [-0.406, 6.594, -18.948], [-1.154, 3.729, -18.941], [-5.11, 8.164, -18.926], [0.774, 1.468, -18.911], [-5.944, 5.442, -18.9], [-4.34, 10.97, -18.888], [-3.148, 5.981, -18.885], [2.377, 7.054, -18.856], [0.054, 5.048, -16.709], [-1.16, 9.915, -16.671], [-6.68, 8.726, -16.647], [-2.691, 4.385, -16.591], [-3.919, 9.263, -16.532], [2.812, 5.459, -16.461], [-0.744, 2.139, -16.456], [-7.525, 6.034, -16.451], [0.895, 7.751, -16.417], [-4.714, 6.536, -16.381], [-1.921, 7.211, -16.392], [-2.206, 9.158, -14.309], [-2.203, 2.945, -14.266], [-4.353, 4.659, -14.169], [-6.471, 9.279, -14.165], [-4.316, 10.902, -14.106], [-0.027, 4.541, -14.055], [-2.171, 7.7, -12.05], [-6.492, 7.717, -12.002], [2.153, 7.667, -12.008], [-4.341, 6.173, -11.956], [-0.022, 6.148, -11.94], [0.026, 0.078, -11.902], [-2.175, 9.234, -9.847], [-2.184, 3.065, -9.826], [-4.348, 4.61, -9.802], [-6.523, 9.249, -9.815], [-0.008, 4.603, -9.782], [-4.343, 10.781, -9.783], [-2.178, 7.701, -7.649], [2.18, 7.69, -7.634], [-4.355, 6.159, -7.625], [-6.528, 7.702, -7.634], [-0.005, 6.16, -7.618], [-4.35, 12.322, -7.611], [-4.358, 4.62, -5.448], [-2.179, 9.228, -5.448], [-4.358, 10.772, -5.448], [2.179, 3.076, -5.448], [0.0, 4.62, -5.448], [-2.179, 3.076, -5.448], [-4.358, 6.152, -3.269], [-2.179, 7.684, -3.269], [4.358, 6.152, -3.269], [-6.537, 7.684, -3.269], [0.0, 6.152, -3.269], [2.179, 7.684, -3.269], [-4.358, 4.62, -1.09], [-2.179, 9.228, -1.09], [-4.358, 10.772, -1.09], [2.179, 3.076, -1.09], [0.0, 4.62, -1.09], [-2.179, 3.076, -1.09], [-4.358, 6.152, 1.09], [-2.179, 7.684, 1.09], [4.358, 6.152, 1.09], [-6.537, 7.684, 1.09], [0.0, 6.152, 1.09], [2.179, 7.684, 1.09], [-4.358, 4.62, 3.269], [-2.179, 9.228, 3.269], [-4.358, 10.772, 3.269], [2.179, 3.076, 3.269], [0.0, 4.62, 3.269], [-2.179, 3.076, 3.269], [-4.358, 6.152, 5.448], [-2.179, 7.684, 5.448], [4.358, 6.152, 5.448], [-6.537, 7.684, 5.448], [0.0, 6.152, 5.448], [2.179, 7.684, 5.448], [-0.021, 4.594, 7.607], [-4.357, 10.75, 7.609], [-4.349, 4.611, 7.623], [-6.545, 9.227, 7.624], [-2.192, 3.051, 7.64], [-2.172, 9.223, 7.644], [-8.714, 6.172, 9.748], [-4.338, 6.201, 9.758], [-0.044, 6.149, 9.757], [-6.53, 7.681, 9.804], [2.144, 7.639, 9.818], [-2.171, 7.727, 9.875], [-0.069, 4.531, 11.868], [-4.314, 4.693, 11.959], [-4.352, 10.824, 11.959], [-6.544, 9.228, 11.968], [-2.224, 2.915, 12.07], [-2.145, 9.188, 12.149], [-4.461, 6.606, 14.189], [-7.263, 6.098, 14.215], [-0.487, 2.236, 14.215], [-1.673, 7.273, 14.213], [1.152, 7.826, 14.275], [3.058, 5.573, 14.334], [-2.46, 4.484, 14.349], [-3.678, 9.354, 14.414], [-6.444, 8.791, 14.474], [0.296, 5.116, 14.486], [-5.274, 3.827, 14.493], [-0.049, 0.612, 16.675], [-2.038, 2.837, 16.709], [-3.242, 7.81, 16.711], [-5.983, 7.217, 16.724], [-1.278, 5.636, 16.745], [-4.03, 5.037, 16.755], [-0.445, 8.366, 16.744], [1.546, 6.188, 16.74], [-5.233, 10.09, 16.747], [0.715, 3.387, 16.75], [-2.473, 10.646, 16.748], [-2.023, 9.016, 19.097], [-2.815, 6.229, 19.119], [-3.604, 3.42, 19.123], [-4.014, 11.276, 19.094], [-4.792, 8.459, 19.105], [-5.588, 5.657, 19.124], [-1.612, 1.206, 19.09], [1.934, 4.555, 19.126], [1.16, 1.758, 19.084], [-0.03, 6.782, 19.114], [-0.842, 3.999, 19.117], [-3.586, 9.65, 21.474], [-4.358, 6.834, 21.499], [-5.172, 4.051, 21.49], [3.162, 5.729, 21.482], [-6.355, 9.1, 21.49], [-7.145, 6.308, 21.456], [1.191, 7.958, 21.49], [0.374, 5.176, 21.493], [-0.405, 2.388, 21.474], [-1.587, 7.406, 21.48], [-2.403, 4.602, 21.509]]}, "structure_relaxed_in_r2scan": {"lattice_angstrom": [[4.358, 6.152, 0.0], [-8.716, 6.152, 0.0], [-1.907, 4.399, 42.735]], "species": ["Ag", "Ag", "Ag", "Ag", "Ag", "Ag", "Ag", "Ag", "Ag", "Ag", "Ag", "Ag", "Ag", "Ag", "Ag", "Ag", "Ag", "Ag", "Ag", "Ag", "Ag", "Ag", "Al", "Al", "Sb", "Al", "Sb", "Sb", "Sb", "Sb", "Sb", "Ga", "Ga", "Ga", "Al", "Al", "Sb", "Al", "Sb", "Sb", "Sb", "Sb", "Ga", "Sb", "Ga", "Ga", "Sb", "Al", "Sb", "Al", "Sb", "Al", "Ga", "Sb", "Ga", "Sb", "Ga", "Sb", "Sb", "Al", "Sb", "Al", "Sb", "Al", "Ga", "Sb", "Ga", "Sb", "Ga", "Sb", "Sb", "Al", "Sb", "Al", "Sb", "Al", "Ga", "Sb", "Ga", "Sb", "Ga", "Sb", "Sb", "Sb", "Sb", "Al", "Al", "Al", "Ga", "Ga", "Ga", "Sb", "Sb", "Sb", "Sb", "Sb", "Sb", "Al", "Al", "Al", "Ag", "Ag", "Ag", "Ag", "Ag", "Ag", "Ag", "Ag", "Ag", "Ag", "Ag", "Ag", "Ag", "Ag", "Ag", "Ag", "Ag", "Ag", "Ag", "Ag", "Ag", "Ag", "Ag", "Ag", "Ag", "Ag", "Ag", "Ag", "Ag", "Ag", "Ag", "Ag", "Ag", "Ag", "Ag", "Ag", "Ag", "Ag", "Ag", "Ag", "Ag", "Ag", "Ag", "Ag"], "cartesian_positions_angstrom": [[-3.94, 3.158, -18.943], [-2.378, 8.748, -18.927], [1.607, 4.277, -18.914], [-0.422, 6.569, -18.935], [-1.165, 3.719, -18.92], [-5.13, 8.149, -18.918], [0.764, 1.452, -18.895], [-5.961, 5.418, -18.895], [-4.354, 10.959, -18.863], [-3.174, 5.962, -18.878], [2.359, 7.045, -18.848], [0.042, 5.082, -16.685], [-1.161, 9.919, -16.67], [-6.676, 8.723, -16.64], [-2.693, 4.405, -16.599], [-3.926, 9.254, -16.53], [2.808, 5.465, -16.46], [-0.739, 2.141, -16.463], [-7.533, 6.038, -16.451], [0.903, 7.771, -16.416], [-4.72, 6.535, -16.382], [-1.926, 7.22, -16.392], [-2.187, 9.144, -14.321], [-2.196, 2.971, -14.276], [-4.355, 4.676, -14.156], [-6.439, 9.258, -14.169], [-4.297, 10.89, -14.094], [0.001, 4.541, -14.041], [-2.16, 7.704, -12.044], [-6.484, 7.715, -11.989], [2.157, 7.684, -12.013], [-4.327, 6.184, -11.94], [-0.006, 6.16, -11.936], [0.027, 0.097, -11.907], [-2.172, 9.239, -9.844], [-2.179, 3.072, -9.824], [-4.346, 4.624, -9.798], [-6.518, 9.257, -9.811], [-0.002, 4.619, -9.784], [-4.339, 10.8, -9.793], [-2.174, 7.697, -7.647], [2.182, 7.685, -7.634], [-4.352, 6.157, -7.621], [-6.526, 7.697, -7.634], [-0.001, 6.156, -7.616], [-4.348, 12.315, -7.612], [-4.358, 4.62, -5.448], [-2.179, 9.228, -5.448], [-4.358, 10.772, -5.448], [2.179, 3.076, -5.448], [0.0, 4.62, -5.448], [-2.179, 3.076, -5.448], [-4.358, 6.152, -3.269], [-2.179, 7.684, -3.269], [4.358, 6.152, -3.269], [-6.537, 7.684, -3.269], [0.0, 6.152, -3.269], [2.179, 7.684, -3.269], [-4.358, 4.62, -1.09], [-2.179, 9.228, -1.09], [-4.358, 10.772, -1.09], [2.179, 3.076, -1.09], [0.0, 4.62, -1.09], [-2.179, 3.076, -1.09], [-4.358, 6.152, 1.09], [-2.179, 7.684, 1.09], [4.358, 6.152, 1.09], [-6.537, 7.684, 1.09], [0.0, 6.152, 1.09], [2.179, 7.684, 1.09], [-4.358, 4.62, 3.269], [-2.179, 9.228, 3.269], [-4.358, 10.772, 3.269], [2.179, 3.076, 3.269], [0.0, 4.62, 3.269], [-2.179, 3.076, 3.269], [-4.358, 6.152, 5.448], [-2.179, 7.684, 5.448], [4.358, 6.152, 5.448], [-6.537, 7.684, 5.448], [0.0, 6.152, 5.448], [2.179, 7.684, 5.448], [-0.015, 4.602, 7.608], [-4.356, 10.762, 7.616], [-4.348, 4.615, 7.624], [-6.541, 9.226, 7.63], [-2.187, 3.049, 7.648], [-2.173, 9.222, 7.651], [-8.713, 6.17, 9.758], [-4.333, 6.191, 9.758], [-0.034, 6.149, 9.753], [-6.528, 7.661, 9.795], [2.149, 7.637, 9.828], [-2.169, 7.713, 9.872], [-0.044, 4.513, 11.855], [-4.322, 4.674, 11.962], [-4.349, 10.786, 11.949], [-6.527, 9.178, 11.978], [-2.212, 2.921, 12.082], [-2.14, 9.144, 12.166], [-4.493, 6.594, 14.181], [-7.289, 6.091, 14.219], [-0.516, 2.221, 14.243], [-1.711, 7.266, 14.215], [1.132, 7.813, 14.273], [3.041, 5.554, 14.327], [-2.487, 4.479, 14.383], [-3.708, 9.339, 14.423], [-6.475, 8.774, 14.484], [0.263, 5.127, 14.469], [-5.3, 3.817, 14.502], [-0.062, 0.601, 16.678], [-2.053, 2.826, 16.712], [-3.25, 7.798, 16.709], [-5.994, 7.215, 16.721], [-1.289, 5.63, 16.742], [-4.047, 5.029, 16.743], [-0.451, 8.358, 16.745], [1.524, 6.177, 16.727], [-5.252, 10.096, 16.736], [0.696, 3.388, 16.743], [-2.49, 10.649, 16.754], [-2.022, 9.025, 19.091], [-2.806, 6.242, 19.112], [-3.599, 3.437, 19.104], [-4.005, 11.287, 19.088], [-4.79, 8.472, 19.087], [-5.576, 5.679, 19.11], [-1.615, 1.211, 19.081], [1.937, 4.57, 19.108], [1.159, 1.772, 19.074], [-0.027, 6.792, 19.104], [-0.833, 4.009, 19.113], [-3.566, 9.685, 21.453], [-4.332, 6.873, 21.479], [-5.152, 4.088, 21.46], [3.185, 5.761, 21.46], [-6.335, 9.132, 21.458], [-7.126, 6.338, 21.439], [1.202, 7.994, 21.47], [0.398, 5.207, 21.471], [-0.389, 2.413, 21.46], [-1.564, 7.438, 21.477], [-2.385, 4.636, 21.494]]}}, {"contact_face": "(110)", "contact_strains_percent": [0.1, -0.1], "area_angstrom2": 107.2, "formula": "Ag81Al24Ga24Sb52", "electron_barrier_eV": 0.65, "hole_barrier_eV": 0.2, "interface_energy_J_per_m2": 0.78, "k_mesh": [4, 2, 1], "largest_force_eV_per_angstrom": 0.061, "relaxation_settled": true, "thickest_mixed_layer_angstrom": 1.5, "contact_atoms": 81, "contact_atoms_over_3.6_angstrom_from_the_semiconductors": 47, "structure_from_the_learned_potential": {"lattice_angstrom": [[8.716, 0.0, 0.0], [0.0, 12.304, 0.0], [4.304, 4.099, 40.407]], "species": ["Ag", "Ag", "Ag", "Ag", "Ag", "Ag", "Ag", "Ag", "Ag", "Ag", "Ag", "Ag", "Ag", "Ag", "Ag", "Ag", "Ag", "Ag", "Ag", "Ag", "Ag", "Ag", "Ag", "Ag", "Ag", "Sb", "Sb", "Al", "Ag", "Ag", "Sb", "Sb", "Al", "Sb", "Sb", "Ga", "Ga", "Sb", "Ga", "Ga", "Sb", "Al", "Sb", "Sb", "Al", "Al", "Sb", "Sb", "Al", "Sb", "Sb", "Ga", "Ga", "Sb", "Ga", "Ga", "Sb", "Sb", "Al", "Sb", "Al", "Sb", "Al", "Sb", "Al", "Ga", "Sb", "Ga", "Sb", "Ga", "Sb", "Ga", "Sb", "Sb", "Al", "Sb", "Al", "Sb", "Al", "Sb", "Al", "Ga", "Sb", "Ga", "Sb", "Ga", "Sb", "Ga", "Sb", "Sb", "Al", "Sb", "Al", "Sb", "Al", "Sb", "Al", "Ga", "Sb", "Ga", "Sb", "Ga", "Sb", "Ga", "Sb", "Sb", "Sb", "Al", "Al", "Sb", "Sb", "Al", "Al", "Ga", "Ga", "Sb", "Sb", "Ga", "Ga", "Sb", "Sb", "Al", "Sb", "Sb", "Ag", "Ag", "Ag", "Sb", "Sb", "Ag", "Ag", "Ag", "Ag", "Ag", "Ag", "Al", "Ag", "Ag", "Ag", "Ag", "Ag", "Ag", "Ag", "Ag", "Ag", "Ag", "Ag", "Ag", "Ag", "Ag", "Ag", "Ag", "Ag", "Ag", "Ag", "Ag", "Ag", "Ag", "Ag", "Ag", "Ag", "Ag", "Ag", "Ag", "Ag", "Ag", "Ag", "Ag", "Ag", "Ag", "Ag", "Ag", "Ag", "Ag", "Ag", "Ag", "Ag", "Ag", "Ag", "Ag", "Ag"], "cartesian_positions_angstrom": [[6.548, 4.384, -18.443], [3.642, 4.368, -18.432], [0.737, 4.369, -18.432], [0.742, 0.243, -18.414], [3.638, 0.243, -18.413], [6.548, 0.242, -18.397], [0.76, 8.396, -18.336], [3.62, 8.396, -18.335], [6.548, 8.42, -18.255], [2.189, 2.379, -17.025], [7.988, 2.385, -17.002], [5.106, 2.382, -17.004], [8.005, 10.49, -16.926], [5.086, 10.49, -16.926], [5.096, 6.373, -16.91], [7.998, 6.373, -16.91], [2.188, 10.498, -16.818], [2.189, 6.118, -16.68], [0.779, 0.457, -15.546], [3.594, 0.455, -15.544], [0.738, 8.268, -15.484], [3.638, 8.268, -15.484], [6.546, 0.328, -15.493], [6.546, 4.456, -15.486], [6.549, 8.521, -15.153], [0.36, 5.103, -14.467], [4.016, 5.104, -14.464], [2.186, 2.926, -14.453], [8.023, 2.468, -14.139], [5.064, 2.47, -14.144], [8.484, 10.666, -14.042], [4.608, 10.664, -14.037], [2.186, 9.597, -13.707], [6.548, 7.804, -12.299], [2.181, 1.548, -12.062], [8.69, 6.255, -12.036], [4.402, 6.259, -12.039], [6.54, 1.546, -11.919], [8.708, 12.287, -11.86], [4.37, 12.29, -11.858], [2.188, 7.744, -11.815], [6.543, 9.163, -9.952], [0.012, 4.649, -9.879], [4.357, 4.65, -9.882], [2.183, 3.1, -9.868], [6.541, 3.138, -9.796], [8.702, 10.736, -9.717], [4.383, 10.734, -9.719], [2.183, 9.255, -9.672], [6.541, 7.702, -7.681], [2.183, 1.564, -7.662], [8.702, 6.141, -7.652], [4.379, 6.14, -7.654], [6.54, 1.572, -7.629], [8.707, 0.032, -7.604], [4.372, 0.031, -7.606], [2.184, 7.648, -7.574], [8.716, 10.772, -5.448], [6.537, 9.228, -5.448], [8.716, 4.62, -5.448], [6.537, 3.076, -5.448], [4.358, 10.772, -5.448], [2.179, 9.228, -5.448], [4.358, 4.62, -5.448], [2.179, 3.076, -5.448], [8.716, 0.0, -3.269], [6.537, 7.684, -3.269], [8.716, 6.152, -3.269], [6.537, 1.532, -3.269], [4.358, 0.0, -3.269], [2.179, 7.684, -3.269], [4.358, 6.152, -3.269], [2.179, 1.532, -3.269], [8.716, 10.772, -1.09], [6.537, 9.228, -1.09], [8.716, 4.62, -1.09], [6.537, 3.076, -1.09], [4.358, 10.772, -1.09], [2.179, 9.228, -1.09], [4.358, 4.62, -1.09], [2.179, 3.076, -1.09], [8.716, 0.0, 1.09], [6.537, 7.684, 1.09], [8.716, 6.152, 1.09], [6.537, 1.532, 1.09], [4.358, 0.0, 1.09], [2.179, 7.684, 1.09], [4.358, 6.152, 1.09], [2.179, 1.532, 1.09], [8.716, 10.772, 3.269], [6.537, 9.228, 3.269], [8.716, 4.62, 3.269], [6.537, 3.076, 3.269], [4.358, 10.772, 3.269], [2.179, 9.228, 3.269], [4.358, 4.62, 3.269], [2.179, 3.076, 3.269], [8.716, 0.0, 5.448], [6.537, 7.684, 5.448], [8.716, 6.152, 5.448], [6.537, 1.532, 5.448], [4.358, 0.0, 5.448], [2.179, 7.684, 5.448], [4.358, 6.152, 5.448], [2.179, 1.532, 5.448], [0.021, 10.712, 7.547], [4.324, 10.716, 7.552], [6.528, 9.257, 7.557], [2.174, 3.121, 7.602], [8.699, 4.632, 7.679], [4.365, 4.632, 7.679], [6.531, 3.048, 7.689], [2.172, 9.14, 7.707], [0.003, 12.298, 9.655], [4.347, 12.302, 9.662], [6.529, 7.703, 9.675], [2.174, 1.552, 9.756], [0.066, 6.268, 9.827], [4.275, 6.267, 9.828], [6.535, 1.507, 9.903], [2.172, 7.854, 10.063], [6.524, 9.597, 11.523], [4.106, 10.664, 11.844], [0.231, 10.66, 11.84], [0.711, 2.553, 11.99], [3.587, 2.558, 12.006], [6.518, 3.052, 12.186], [8.445, 5.19, 12.303], [4.592, 5.184, 12.307], [2.163, 8.557, 12.939], [2.148, 0.328, 13.284], [7.979, 8.26, 13.288], [5.06, 8.263, 13.288], [7.915, 0.467, 13.333], [5.1, 0.471, 13.344], [2.153, 4.431, 13.452], [6.511, 6.133, 14.526], [6.509, 10.5, 14.609], [3.575, 6.376, 14.705], [0.725, 6.368, 14.712], [3.611, 10.503, 14.722], [0.688, 10.504, 14.722], [0.706, 2.379, 14.809], [3.587, 2.374, 14.819], [6.507, 2.379, 14.877], [2.146, 8.444, 16.06], [7.936, 8.414, 16.133], [5.073, 8.416, 16.135], [7.949, 0.245, 16.213], [2.149, 4.376, 16.219], [2.145, 0.235, 16.208], [5.059, 0.244, 16.218], [5.054, 4.36, 16.254], [7.957, 4.36, 16.256], [0.69, 10.481, 17.609], [0.697, 6.425, 17.636], [0.693, 2.284, 17.693], [6.501, 10.484, 17.597], [6.502, 6.404, 17.596], [6.502, 2.29, 17.732], [3.595, 10.481, 17.609], [3.592, 6.425, 17.635], [3.594, 2.285, 17.698], [7.949, 8.466, 19.06], [7.956, 4.343, 19.134], [7.944, 0.217, 19.125], [5.049, 8.467, 19.062], [5.041, 4.344, 19.132], [5.052, 0.217, 19.127], [2.141, 8.47, 19.056], [2.14, 4.341, 19.119], [2.139, 0.228, 19.13], [6.496, 6.416, 20.512], [6.496, 2.26, 20.632], [6.496, 10.49, 20.601], [3.589, 6.412, 20.534], [3.587, 2.252, 20.606], [3.587, 10.515, 20.558], [0.687, 6.412, 20.533], [0.687, 2.252, 20.605], [0.688, 10.515, 20.559]]}, "structure_relaxed_in_r2scan": {"lattice_angstrom": [[8.716, 0.0, 0.0], [0.0, 12.304, 0.0], [4.308, 4.067, 40.361]], "species": ["Ag", "Ag", "Ag", "Ag", "Ag", "Ag", "Ag", "Ag", "Ag", "Ag", "Ag", "Ag", "Ag", "Ag", "Ag", "Ag", "Ag", "Ag", "Ag", "Ag", "Ag", "Ag", "Ag", "Ag", "Ag", "Sb", "Sb", "Al", "Ag", "Ag", "Sb", "Sb", "Al", "Sb", "Sb", "Ga", "Ga", "Sb", "Ga", "Ga", "Sb", "Al", "Sb", "Sb", "Al", "Al", "Sb", "Sb", "Al", "Sb", "Sb", "Ga", "Ga", "Sb", "Ga", "Ga", "Sb", "Sb", "Al", "Sb", "Al", "Sb", "Al", "Sb", "Al", "Ga", "Sb", "Ga", "Sb", "Ga", "Sb", "Ga", "Sb", "Sb", "Al", "Sb", "Al", "Sb", "Al", "Sb", "Al", "Ga", "Sb", "Ga", "Sb", "Ga", "Sb", "Ga", "Sb", "Sb", "Al", "Sb", "Al", "Sb", "Al", "Sb", "Al", "Ga", "Sb", "Ga", "Sb", "Ga", "Sb", "Ga", "Sb", "Sb", "Sb", "Al", "Al", "Sb", "Sb", "Al", "Al", "Ga", "Ga", "Sb", "Sb", "Ga", "Ga", "Sb", "Sb", "Al", "Sb", "Sb", "Ag", "Ag", "Ag", "Sb", "Sb", "Ag", "Ag", "Ag", "Ag", "Ag", "Ag", "Al", "Ag", "Ag", "Ag", "Ag", "Ag", "Ag", "Ag", "Ag", "Ag", "Ag", "Ag", "Ag", "Ag", "Ag", "Ag", "Ag", "Ag", "Ag", "Ag", "Ag", "Ag", "Ag", "Ag", "Ag", "Ag", "Ag", "Ag", "Ag", "Ag", "Ag", "Ag", "Ag", "Ag", "Ag", "Ag", "Ag", "Ag", "Ag", "Ag", "Ag", "Ag", "Ag", "Ag", "Ag", "Ag"], "cartesian_positions_angstrom": [[6.547, 4.397, -18.434], [3.646, 4.391, -18.416], [0.732, 4.392, -18.417], [0.733, 0.249, -18.399], [3.645, 0.249, -18.398], [6.547, 0.268, -18.384], [0.755, 8.4, -18.331], [3.623, 8.4, -18.332], [6.547, 8.422, -18.2], [2.188, 2.387, -17.028], [7.99, 2.382, -16.99], [5.103, 2.38, -16.991], [8.006, 10.495, -16.897], [5.086, 10.495, -16.898], [5.095, 6.384, -16.872], [7.997, 6.383, -16.873], [2.188, 10.503, -16.835], [2.188, 6.168, -16.688], [0.78, 0.451, -15.552], [3.594, 0.45, -15.551], [0.743, 8.315, -15.519], [3.632, 8.317, -15.52], [6.545, 0.31, -15.5], [6.545, 4.417, -15.485], [6.546, 8.467, -15.193], [0.354, 5.004, -14.488], [4.018, 5.002, -14.489], [2.184, 2.894, -14.438], [7.994, 2.408, -14.116], [5.095, 2.409, -14.118], [8.449, 10.684, -13.997], [4.643, 10.682, -13.996], [2.187, 9.662, -13.751], [6.542, 7.772, -12.309], [2.182, 1.565, -12.034], [8.683, 6.212, -12.073], [4.401, 6.213, -12.074], [6.541, 1.549, -11.874], [8.719, 12.302, -11.84], [4.362, 12.302, -11.84], [2.184, 7.721, -11.916], [6.541, 9.147, -9.959], [0.012, 4.668, -9.868], [4.352, 4.668, -9.869], [2.182, 3.111, -9.837], [6.54, 3.156, -9.768], [8.704, 10.726, -9.723], [4.377, 10.726, -9.724], [2.182, 9.221, -9.717], [6.539, 7.696, -7.678], [2.181, 1.546, -7.653], [8.704, 6.146, -7.643], [4.374, 6.146, -7.644], [6.539, 1.555, -7.626], [8.71, 0.02, -7.603], [4.368, 0.02, -7.603], [2.181, 7.648, -7.583], [8.716, 10.772, -5.448], [6.537, 9.228, -5.448], [8.716, 4.62, -5.448], [6.537, 3.076, -5.448], [4.358, 10.772, -5.448], [2.179, 9.228, -5.448], [4.358, 4.62, -5.448], [2.179, 3.076, -5.448], [8.716, 0.0, -3.269], [6.537, 7.684, -3.269], [8.716, 6.152, -3.269], [6.537, 1.532, -3.269], [4.358, 0.0, -3.269], [2.179, 7.684, -3.269], [4.358, 6.152, -3.269], [2.179, 1.532, -3.269], [8.716, 10.772, -1.09], [6.537, 9.228, -1.09], [8.716, 4.62, -1.09], [6.537, 3.076, -1.09], [4.358, 10.772, -1.09], [2.179, 9.228, -1.09], [4.358, 4.62, -1.09], [2.179, 3.076, -1.09], [8.716, 0.0, 1.09], [6.537, 7.684, 1.09], [8.716, 6.152, 1.09], [6.537, 1.532, 1.09], [4.358, 0.0, 1.09], [2.179, 7.684, 1.09], [4.358, 6.152, 1.09], [2.179, 1.532, 1.09], [8.716, 10.772, 3.269], [6.537, 9.228, 3.269], [8.716, 4.62, 3.269], [6.537, 3.076, 3.269], [4.358, 10.772, 3.269], [2.179, 9.228, 3.269], [4.358, 4.62, 3.269], [2.179, 3.076, 3.269], [8.716, 0.0, 5.448], [6.537, 7.684, 5.448], [8.716, 6.152, 5.448], [6.537, 1.532, 5.448], [4.358, 0.0, 5.448], [2.179, 7.684, 5.448], [4.358, 6.152, 5.448], [2.179, 1.532, 5.448], [0.024, 10.712, 7.549], [4.326, 10.715, 7.551], [6.532, 9.244, 7.576], [2.175, 3.146, 7.589], [8.696, 4.66, 7.684], [4.371, 4.659, 7.684], [6.534, 3.069, 7.672], [2.176, 9.133, 7.716], [-0.001, 12.308, 9.642], [4.349, 12.31, 9.646], [6.529, 7.73, 9.754], [2.172, 1.562, 9.723], [0.054, 6.255, 9.861], [4.29, 6.253, 9.862], [6.533, 1.522, 9.882], [2.172, 7.832, 10.08], [6.521, 9.685, 11.588], [4.051, 10.684, 11.806], [0.277, 10.684, 11.807], [0.732, 2.514, 11.966], [3.577, 2.517, 11.977], [6.517, 2.978, 12.199], [8.442, 5.116, 12.315], [4.595, 5.114, 12.32], [2.156, 8.528, 12.999], [2.15, 0.321, 13.306], [7.968, 8.309, 13.336], [5.061, 8.312, 13.336], [7.918, 0.462, 13.348], [5.098, 0.463, 13.356], [2.157, 4.384, 13.45], [6.509, 6.172, 14.53], [6.509, 10.505, 14.658], [3.575, 6.393, 14.687], [0.726, 6.388, 14.689], [3.613, 10.505, 14.714], [0.686, 10.505, 14.714], [0.71, 2.374, 14.806], [3.582, 2.37, 14.813], [6.506, 2.362, 14.906], [2.147, 8.45, 16.039], [7.94, 8.415, 16.148], [5.069, 8.417, 16.149], [7.961, 0.244, 16.215], [2.148, 4.373, 16.21], [2.146, 0.24, 16.225], [5.046, 0.243, 16.218], [5.046, 4.372, 16.237], [7.963, 4.371, 16.238], [0.695, 10.48, 17.604], [0.704, 6.428, 17.618], [0.686, 2.285, 17.695], [6.502, 10.503, 17.599], [6.502, 6.402, 17.583], [6.501, 2.285, 17.723], [3.591, 10.48, 17.605], [3.584, 6.428, 17.619], [3.602, 2.286, 17.699], [7.946, 8.464, 19.038], [7.954, 4.341, 19.114], [7.945, 0.221, 19.118], [5.054, 8.464, 19.038], [5.045, 4.342, 19.114], [5.054, 0.22, 19.12], [2.142, 8.464, 19.04], [2.141, 4.338, 19.094], [2.141, 0.228, 19.138], [6.498, 6.407, 20.501], [6.498, 2.253, 20.611], [6.498, 10.474, 20.574], [3.599, 6.4, 20.511], [3.581, 2.244, 20.601], [3.59, 10.503, 20.539], [0.681, 6.399, 20.511], [0.698, 2.244, 20.6], [0.689, 10.503, 20.538]]}}], "notes_on_the_results": {"notes": ["the search could add or remove atoms at the chemical potentials given, as if from a reservoir, and the interface energy includes what that gained; had the two crystals been their only source, with pure elements left over or the alloy's proportions shifted, the same cells would give 0.69 J/m², or less if those elements reacted in turn"]}, "run_times": ["structure search with the learned potential PET-MAD, 8 runs (84 to 194 atoms): 549 to 1,321 s each on 16 vCPUs (AMD EPYC).", "r²SCAN relaxation in our DFT code, 2 runs (144 atoms): 192 to 238 s each on 16 vCPUs (Intel Xeon).", "r²SCAN single point in our DFT code (144 atoms): 689 s on 60 vCPUs (AMD EPYC).", "r²SCAN relaxation in our DFT code, 2 runs (181 to 194 atoms): 271 to 317 s each on 60 vCPUs (AMD EPYC).", "r²SCAN single point in our DFT code, 3 runs (144 to 194 atoms): 212 to 364 s each on 60 vCPUs (AMD EPYC)."]}